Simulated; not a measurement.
{"formula": "Ca2ZnSn", "space_group": "Amm2", "property": "optical response and colour of a metal", "method": {"name": "r²SCAN", "program": "dft", "known_error": "In our tests on 21 metals, its reflectance near 633 nm missed the measured one by 4 percentage points in the median, but by 19 to 28 in copper, TiN and AuAl₂, and in an earlier test by 38 in VN."}, "notes": ["The spectrum is that of independent particles, without local fields or spin–orbit coupling. The free electrons' damping isn't calculated, but taken as 0.1 eV. The transitions between bands are smeared by 0.1 eV, and their lifetimes, which would smooth peaks and dips, are left out.", "A reflectance is a flat surface's at normal incidence, and the colour is that of its mirror reflection in daylight. They and ε are means over polarisations. The film is free-standing and has that mean ε, and the sunlight is AM1.5G. The sphere is far smaller than the wavelength, and a value for a range is a mean over photon energy. The dip is the lowest clear local minimum from 390 to 750 nm, and its place is only rough.", "The lowest plasmon is taken as the first energy at which ε₁ rises through zero with an ε₂ under 2, or under 5 if that zero is sharp. The strongest peak of energy loss can lie far higher. Over 8 eV ε₁ often grazes zero, so the plasmon can be many eV wide, and another zero could have counted. Its energy hasn't been tested against measurement."], "caution": "The crystal's structure or ground state is in some doubt; see the notes after the results.", "structure": {"cell": {"a": 4.456, "b": 4.551, "c": 11.294}, "sites": [["Ca", "2a", 0, 0, 0], ["Ca", "2b", 0.5, 0, 0.2819], ["Zn", "2a", 0, 0, 0.7091], ["Sn", "2b", 0.5, 0, 0.5721]], "relaxed_in": "r²SCAN", "starting_structure": "a calculated one from the Open Quantum Materials Database"}, "values": {"unscreened_plasma_energy_of_free_electrons_eV": 2.91, "least_unscreened_plasma_energy_over_polarisations_eV": 2.58, "polarisation_of_plasmon_and_onset": "along b", "lowest_plasmon_eV": 11.34, "interband_onset_eV": null, "reflectance_percent": {"450 nm": 41, "550 nm": 38, "633 nm": 48, "650 nm": 51}, "permittivity_at_633_nm": {"ε1": -2.8, "ε2": 10}, "dip_in_reflectance": {"wavelength_nm": 540, "reflectance_percent": 37}, "interband_ε2": {"0.5 eV": 23, "0.75 eV": 13, "1 eV": 9.1, "1.25 eV": 24, "1.5 eV": 27, "2 eV": 9.8, "3 eV": 9.7, "5 eV": 6.1}, "plasmonic_quality_−ε1/ε2_at_633_nm": 0.27, "colour_CIELAB": {"L*": 70, "a*": 6, "b*": 0, "C*": 6}, "sunlight_absorbed_by_an_opaque_piece_percent": 52, "daylight_through_a_10_nm_film_percent": 42, "width_of_hyperbolic_range_eV": 0.0, "absorption_of_a_small_sphere_in_water_um2_per_um3": {"400 to 700 nm": 22, "700 to 1350 nm": 5.8}, "mean_interband_ε2_from_800_to_2500_nm": 18}, "ground_state": {"method": "r²SCAN", "program": "dft", "energy_above_hull_meV_per_atom": 98, "magnetic_order": "none"}, "notes_on_the_results": {"notes": ["The free electrons' plasma energy is 2.91 eV (3.0 along a, 3.1 along b and 2.6 along c). The plasmon is given for light polarised along b, where the crystal conducts best. That polarisation's ε₁ first rises through zero at 1.09 eV, but with an ε₂ of 9.5 that is too damped to count as a plasmon. The lowest zero that is sharp, or has little loss, is the plasmon at 11.34 eV.", "Up to 8 eV, the mean ε₂ of the transitions between bands has local peaks of 26 at 0.4 eV and 29 at 1.4 eV. For light polarised along b, the ε₂ of the transitions between bands is already over 1 at 0.3 eV, the lowest energy that is looked at, so no onset is given. A clear window, in which it stays under 1 just above the plasmon, is looked for only where the plasmon lies under 5 eV.", "At 633 nm, by axis, ε is −6.5 + 10i along a, 0.23 + 6.3i along b and −2.0 + 14i along c. Depending on the polarisation, it reflects 59% along a, 34% along b and 51% along c, a contrast of 25 points.", "The absorption of a small sphere of it in water has no strong, clear peak between 0.5 and 5 eV, but rises to 78 μm² per μm³ by 5 eV. The sphere's plasmon needs ε₁ near −3.5 and a small ε₂.", "From 2.51 eV to 4.84 eV, ε₁ is negative for one polarisation and positive for another, and that is the widest of several such stretches. But to count as hyperbolic it has to be larger in size than ε₂ in both, and no such range is 0.05 eV wide. Within that stretch it comes nearest at 3.32 eV, where ε is −4.7 + 9.6i along a, 3.1 + 5.7i along b and −3.0 + 5.6i along c.", "The remaining notes are on the crystal's structure and ground state.", "Another structure of this formula, one from the Materials Project in space group Fm-3m, lies 33 meV per atom below the crystal."]}, "run_times": {"this_property": ["r²SCAN single point with independent-particle optics (4 atoms, 512 k-points, 256-point k-mesh for the optics, 66 bands, k·p interpolation between the k-points): 70 s on 4 vCPUs (Intel Xeon)."]}}